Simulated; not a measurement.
{"formula": "SrNiGa", "space_group": "P4/nmm", "property": "electric field gradients and quadrupole couplings", "method": {"name": "r²SCAN", "program": "our DFT code", "known_error": "In our tests on 74 crystals, 83 quadrupole couplings of various elements lay typically 10% from the measured ones, and within 25% four times in five, though small ones can be far off."}, "notes": ["The gradients are for atoms at rest. Vzz is the tensor's principal value of largest size. A coupling is the size of eQVzz/h, for the isotope's tabulated quadrupole moment Q (Stone, IAEA, INDC(NDS)-0833, 2021).", "The gradient at Ni is less sure than the known error says. In our repeats of gradients over 0.3 × 10²¹ V/m² that passed our other checks, our DFT code's and VASP's sizes differed by over a quarter at 17 of 48 sites of Ni and 12 of 44 of Ir, against 4% of all others."], "caution": "Some of these results are doubtful; see the notes after them.", "values": {"sites": {"Sr": {"Vzz_1e21_V_per_m2": -0.55, "asymmetry": 0.0, "isotope": "87Sr", "quadrupole_coupling_size_MHz": 4.08, "highest_NQR_line_MHz": 0.679}, "Ni": {"Vzz_1e21_V_per_m2": 2.01, "asymmetry": 0.0, "isotope": "61Ni", "quadrupole_coupling_size_MHz": 7.86, "highest_NQR_line_MHz": 3.93}, "Ga": {"Vzz_1e21_V_per_m2": 3.18, "asymmetry": 0.0, "Vzz_axis": "along c", "isotope": "69Ga", "quadrupole_coupling_size_MHz": 13.2, "highest_NQR_line_MHz": 6.58}}}, "structure": {"origin_choice": 2, "cell": {"a": 4.342, "c": 7.353}, "sites": [["Sr", "2c", 0.25, 0.25, 0.3067], ["Ni", "2a", 0.75, 0.25, 0], ["Ga", "2c", 0.25, 0.25, 0.8552]], "relaxed_in": "r²SCAN", "starting_structure": "a calculated one from the Alexandria database"}, "ground_state": {"method": "r²SCAN", "program": "our DFT code", "energy_above_hull_meV_per_atom": 36, "magnetic_order": "none"}, "notes_on_the_results": {"notes": ["By Löwdin's projections, Ga's p orbital along the axis of Vzz holds 0.88 electrons, and the two across it 0.83 each on average. These counts move charge from anions to cations, so they compare only between sites with like neighbours, and to about 0.03 electron. In our tests an imbalance of under 0.2 electron followed the gradient poorly.", "At Sr and Ni, a coarser mesh of k-points may change the gradient by up to a quarter, or by 0.04 × 10²¹ V/m² where it is small."]}, "run_times": {"this_property": ["Our DFT code, r²SCAN single point with electric field gradients (6 atoms, 2,800 k-points): 13 s on 16 vCPUs (AMD EPYC).", "Our DFT code, r²SCAN single point with electric field gradients (6 atoms, 1,440 k-points): 24 s on 4 vCPUs (AMD EPYC).", "Our DFT code, r²SCAN single point (6 atoms, 640 k-points): 19 s on 4 vCPUs (AMD EPYC).", "Together these used 6.3 vCPU-minutes."]}}